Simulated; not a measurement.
{"formula": "RbFeBP2O8(OH)", "space_group": "P2_1/c", "property": "band gap", "method": {"name": "HSE06, without phonons or spin–orbit coupling", "program": "dft", "known_error": "In our tests on 44 magnetic insulators of 3d metals, HSE06 missed the measured gap, mostly an edge of absorption, by 0.7 eV on average, and was usually too wide."}, "notes": ["Excitations within a partly filled d shell can absorb light far below this gap.", "Coordinates of k are in the reciprocal axes of the conventional cell.", "The remaining notes are on the crystal's structure and ground state.", "r²SCAN+U can choose the wrong magnetic order, or give one to a crystal that really has none."], "values": {"band_gap_eV": 4.19, "gap_type": "direct", "valence_top_at": "zone-boundary point k = (0, 0.5, 0)", "conduction_bottom_at": "zone-boundary point k = (0, 0.5, 0)", "least_direct_gap_eV": 4.19, "sizes_of_the_largest_moments_within_atomic_spheres_μB": {"Fe": 4.08}}, "structure": {"cell": {"a": 9.43, "b": 8.342, "c": 9.721, "beta": 102.06}, "sites": [["Rb", "4e", 0.1917, 0.0996, 0.065], ["Fe", "4e", 0.2076, 0.6559, 0.9328], ["H", "4e", 0.4003, 0.0777, 0.5055], ["B", "4e", 0.3342, 0.0598, 0.6943], ["P", "4e", 0.075, 0.5613, 0.2079], ["P", "4e", 0.4207, 0.7401, 0.7185], ["O", "4e", 0.0748, 0.5116, 0.8072], ["O", "4e", 0.0905, 0.6648, 0.0826], ["O", "4e", 0.1066, 0.6529, 0.3477], ["O", "4e", 0.1892, 0.0792, 0.7238], ["O", "4e", 0.3139, 0.0509, 0.5389], ["O", "4e", 0.3473, 0.6292, 0.8061], ["O", "4e", 0.3641, 0.7185, 0.5619], ["O", "4e", 0.4128, 0.2058, 0.7464], ["O", "4e", 0.41, 0.582, 0.2634]], "relaxed_in": "r²SCAN+U (U = 2.5 eV on Fe)", "starting_structure": "a calculated one from the Materials Project"}, "ground_state": {"method": "r²SCAN+U", "program": "dft", "energy_above_hull_meV_per_atom": 0, "band_gap_eV": 3.06, "magnetic_order": "antiferromagnetic"}, "notes_on_the_results": {"notes": ["The conduction bands are as low at the zone-boundary point k = (0, 0, 0.5), to within 0.01 eV."]}, "run_times": {"this_property": ["HSE06 single point with band energies (60 atoms, 8 k-points, bands at 6 k-points, spin-polarised): 55 s on 32 vCPUs (AMD EPYC)."]}}